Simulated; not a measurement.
{"material": "amorphous SiO₂/largely crystalline HfO₂ with an oxide layer of Hg, at 10.9×10¹⁴ cations/cm²", "family": "thinner and thicker dipole layers between amorphous silica and largely crystalline hafnia", "design": {"dopant": "Hg", "codopant": null, "share": 50, "cations": 12}, "added_cations_1e14_per_cm2": {"Hg": 10.88}, "method": "Learned potentials made this structure. NEP89 quenched the two films, and PET-MAD relaxed them, and then, with every mass set to 25 u, melted the middle of the stack at 5000 K, held it at 3200 K for 4.5 ps, cooled it to 1400 K in 9 ps and then to 100 K, and relaxed it. r²SCAN at 500 eV (PAW, Γ point, dipole correction) then relaxed it for up to 12 steps, towards 0.12 eV/Å. Atoms tagged 0 stayed where the potentials put them, and those tagged 2 moved as one body. The undoped stacks' and crystalline oxides' values were calculated beforehand in the DFT code, with the same PAW files. A threshold shift is the vacuum step of a blank, which is the same stack with a layer of HfO₂, less this stack's. The blank's layer has as many cations as this one. What HSE06 adds to the blank is taken from a blank with eight. No cell was tested for whether bonds still join the silica to the hafnia.", "check_against_measurements": "At this dose the method failed its check. With La, Al and Y, mean shifts from the blank were 0.37 V off, where predicting no shift gives 0.29, though the three came out in the measured order. From the stack with no layer, which wasn't the check's zero, they were 0.20 V off. The measured values were interpolated or scaled from other doses, and the other elements and quantities are unchecked at this one. No measured shift was compared for Hg.", "limits": "There is no silicon channel, gate metal or fixed charge, and the layer was put at the interface by hand. The potentials have no explicit long-range electrostatics. PET-MAD's energies favour large dipoles more than r²SCAN's do, so it probably exaggerates differences between layers. The slab's free faces can set its gap. The melt's height is fixed by an assumed volume for each oxide, which the added thickness mostly repeats.", "note": "This is one small glass. Its step scatters from glass to glass by 0.6 to 1.2 V, depending on the layer, so only the mean of many is a prediction. A state's shares are as the DFT code divides it among the atoms, and another division would give other shares.", "zero_of_the_shifts": "The blank only adds HfO₂ to HfO₂, which should shift nothing, yet its vacuum step lies 0.41 ± 0.05 V from that of the stack with no layer, for an unknown cause. So the zero of these shifts is unsure by about that much, and those from the blank were mostly more negative than the measured ones.", "r2SCAN": {"vacuum_step_hafnia_less_silica_eV": -0.483, "slab_gap_eV": 0.686, "highest_filled_state_shares": {"O": 0.91, "Si": 0.0, "Hf": 0.02, "Hg": 0.07}, "lowest_empty_state_shares": {"O": 0.48, "Si": 0.0, "Hf": 0.01, "Hg": 0.51}, "threshold_shift_V": -1.5, "largest_force_left_eV_per_angstrom": 0.675, "dopants": {"Hg": {"effective_coordination_number": 2.16, "oxygen_bond_angstrom": 2.127, "share_of_its_oxygens_on_Si": 0.35, "share_of_its_oxygens_on_Hf": 0.41}}, "Si_O_Si_bridges": 45, "oxygens_on_one_Si": 6, "O_O_bonds": 1}, "structure_from_the_learned_potentials": {"cell_angstrom": [10.5, 10.5, 30.0], "elements": "O O O O Si O Si O O O O O Si O O Si Si Si O Si Si O O O Si O Si O O Si O O O Si O O O O O Si Si O O Si O O O O O Si Si O O O O O O Si Si O Si O O O Si Si O O Si O O Si O O Hf Hf O O O O O O O O O Hf Hf O Hf O Hf Hf Hf Hf O O Hf O Hf O O O O O O O O Hf Hf O Hf Hf Hf O O O Hf O O O O O O Hf O Hf O O O O O O Hf Hf O O O Hf O O O O Hf Hf Hg O Hg O Hg Hg O O Hg Hg O Hg O O Hg O Hg O O Hg Hg O O Hg", "tags": "101100001101111010111001000011101101111100010001011101000000111001010010112112121122211212111222212212111212222211222221211211111212212111122212111111111111111111111111", "positions_angstrom": [[6.624, 3.473, 10.168], [8.443, 6.073, 7.658], [7.841, 5.671, 9.988], [3.554, 1.374, 12.784], [9.724, 2.888, 8.14], [2.887, 0.908, 7.844], [4.263, 3.494, 6.812], [10.034, 6.24, 5.648], [1.025, 9.262, 9.786], [2.59, 9.672, 11.944], [4.219, 4.968, 6.145], [10.106, 6.621, 9.976], [3.544, 1.783, 9.075], [5.183, 5.852, 9.965], [0.643, 5.254, 12.041], [7.697, 0.242, 5.669], [2.383, 2.177, 11.942], [8.454, 5.959, 6.025], [8.503, 2.983, 12.024], [2.279, 5.179, 11.938], [6.476, 5.055, 10.516], [3.634, 6.554, 8.007], [2.22, 6.694, 5.842], [0.895, 1.73, 12.286], [1.938, 1.7, 6.758], [7.77, 4.581, 5.435], [6.352, 8.117, 5.929], [4.83, 7.526, 5.785], [6.547, 5.32, 12.119], [5.878, 0.185, 10.513], [7.886, 5.075, 14.222], [3.028, 2.708, 6.056], [8.922, 8.869, 8.877], [9.143, 5.688, 9.056], [8.655, 2.882, 6.952], [8.962, 2.166, 9.426], [5.184, 10.028, 11.813], [2.907, 6.281, 12.928], [2.572, 1.999, 10.335], [7.876, 2.466, 10.624], [7.491, 9.409, 8.312], [9.236, 10.458, 5.226], [0.541, 7.594, 7.743], [1.935, 8.599, 10.958], [6.641, 9.567, 5.197], [3.904, 3.24, 8.404], [10.012, 4.357, 8.774], [6.561, 9.566, 9.607], [6.643, 8.289, 7.512], [3.674, 6.386, 9.616], [7.562, 6.183, 13.092], [3.201, 7.81, 10.272], [7.672, 0.173, 7.304], [0.837, 7.815, 11.861], [0.144, 10.117, 7.511], [0.609, 8.67, 5.342], [5.844, 3.1, 6.641], [0.024, 8.908, 8.591], [0.727, 7.261, 6.143], [7.322, 1.73, 5.117], [10.328, 6.587, 11.598], [2.752, 3.7, 12.378], [2.666, 5.342, 10.344], [1.306, 0.767, 5.586], [0.179, 10.134, 5.88], [3.862, 10.27, 12.748], [0.671, 2.4, 7.558], [8.937, 6.73, 12.412], [3.73, 6.478, 6.409], [7.495, 7.1, 5.383], [4.853, 1.013, 9.592], [7.357, 3.101, 6.024], [1.723, 3.279, 15.331], [2.794, 3.59, 19.225], [7.478, 7.089, 24.455], [1.346, 3.556, 20.768], [2.38, 8.827, 20.943], [8.626, 1.839, 24.882], [5.826, 2.629, 15.118], [8.952, 3.59, 23.07], [2.648, 0.12, 19.221], [7.64, 8.863, 20.928], [3.376, 5.335, 24.88], [0.979, 3.586, 22.877], [0.94, 8.838, 24.835], [1.288, 0.094, 20.769], [9.106, 1.807, 19.67], [8.628, 8.837, 24.883], [6.57, 3.61, 20.749], [6.227, 3.591, 22.87], [3.822, 8.815, 19.431], [3.857, 1.749, 19.43], [1.295, 7.067, 20.778], [7.479, 3.589, 24.456], [3.382, 8.842, 24.879], [6.186, 8.84, 24.824], [4.818, 8.841, 23.349], [0.13, 3.256, 19.128], [10.07, 8.839, 23.36], [3.381, 1.839, 24.879], [7.95, 7.126, 19.141], [3.698, 3.589, 23.062], [3.354, 8.782, 17.349], [10.418, 0.16, 19.296], [2.39, 1.832, 21.016], [3.702, 7.09, 23.07], [9.864, 5.288, 17.541], [4.818, 1.841, 23.349], [7.482, 0.088, 24.456], [0.937, 1.84, 24.837], [10.069, 1.84, 23.362], [2.231, 3.588, 24.46], [6.485, 0.07, 20.717], [10.434, 7.185, 19.344], [8.951, 7.092, 23.064], [6.181, 5.34, 24.827], [2.231, 7.089, 24.46], [6.228, 7.088, 22.868], [0.98, 7.092, 22.876], [5.097, 5.302, 21.196], [3.701, 0.092, 23.063], [2.397, 5.309, 21.046], [5.159, 7.111, 19.254], [2.236, 0.089, 24.461], [5.155, 10.487, 19.244], [6.517, 7.124, 20.711], [7.631, 1.842, 21.056], [10.336, 1.872, 21.273], [5.105, 1.86, 21.127], [0.934, 5.343, 24.828], [10.333, 8.894, 21.226], [8.624, 5.342, 24.879], [4.815, 5.339, 23.351], [3.866, 5.378, 19.541], [6.185, 1.842, 24.823], [5.107, 8.83, 21.216], [10.347, 5.254, 21.111], [9.13, 5.466, 19.428], [7.941, 0.163, 19.139], [8.954, 0.089, 23.07], [0.98, 0.088, 22.88], [6.229, 0.088, 22.87], [9.153, 8.87, 19.505], [10.065, 5.342, 23.355], [1.342, 8.733, 17.29], [4.164, 1.751, 17.359], [6.503, 8.67, 16.485], [7.104, 1.096, 11.01], [7.828, 10.002, 13.822], [9.421, 0.215, 16.459], [9.763, 8.895, 17.303], [2.652, 7.003, 19.241], [8.863, 5.256, 15.907], [10.414, 2.011, 13.995], [4.746, 5.121, 16.462], [3.74, 3.112, 15.115], [5.326, 3.677, 19.137], [7.615, 5.355, 20.915], [4.153, 0.131, 16.067], [9.308, 2.093, 15.715], [7.171, 2.75, 13.584], [3.828, 5.5, 17.306], [4.091, 9.621, 14.193], [1.013, 3.379, 17.226], [4.708, 6.975, 13.407], [8.041, 3.543, 19.148], [6.676, 7.43, 13.655], [6.154, 3.196, 17.185]]}, "structure_after_r2SCAN": {"cell_angstrom": [10.5, 10.5, 30.0], "elements": "O O O O Si O Si O O O O O Si O O Si Si Si O Si Si O O O Si O Si O O Si O O O Si O O O O O Si Si O O Si O O O O O Si Si O O O O O O Si Si O Si O O O Si Si O O Si O O Si O O Hf Hf O O O O O O O O O Hf Hf O Hf O Hf Hf Hf Hf O O Hf O Hf O O O O O O O O Hf Hf O Hf Hf Hf O O O Hf O O O O O O Hf O Hf O O O O O O Hf Hf O O O Hf O O O O Hf Hf Hg O Hg O Hg Hg O O Hg Hg O Hg O O Hg O Hg O O Hg Hg O O Hg", "tags": "101100001101111010111001000011101101111100010001011101000000111001010010112112121122211212111222212212111212222211222221211211111212212111122212111111111111111111111111", "positions_angstrom": [[6.693, 3.52, 10.101], [8.443, 6.073, 7.658], [7.864, 5.761, 9.986], [3.629, 1.382, 12.734], [9.724, 2.888, 8.14], [2.887, 0.908, 7.844], [4.263, 3.494, 6.812], [10.034, 6.24, 5.648], [1.022, 9.26, 9.788], [2.606, 9.712, 11.899], [4.219, 4.968, 6.145], [10.157, 6.612, 9.972], [3.564, 1.776, 9.059], [5.202, 5.877, 10.018], [0.688, 5.236, 12.041], [7.697, 0.242, 5.669], [2.465, 2.196, 11.904], [8.454, 5.959, 6.025], [8.677, 3.066, 11.865], [2.321, 5.178, 11.91], [6.525, 5.086, 10.51], [3.634, 6.554, 8.007], [2.22, 6.694, 5.842], [0.971, 1.798, 12.288], [1.938, 1.7, 6.758], [7.77, 4.581, 5.435], [6.352, 8.117, 5.929], [4.83, 7.526, 5.785], [6.661, 5.266, 12.128], [5.914, 0.225, 10.527], [7.969, 5.196, 14.309], [3.028, 2.708, 6.056], [8.923, 8.851, 8.868], [9.163, 5.708, 9.051], [8.655, 2.882, 6.952], [8.97, 2.111, 9.376], [5.225, 10.017, 11.8], [2.929, 6.272, 12.923], [2.578, 1.97, 10.305], [7.915, 2.484, 10.564], [7.491, 9.409, 8.312], [9.236, 10.458, 5.226], [0.541, 7.594, 7.743], [1.967, 8.61, 10.935], [6.641, 9.567, 5.197], [3.904, 3.24, 8.404], [10.012, 4.357, 8.774], [6.606, 9.614, 9.623], [6.643, 8.289, 7.512], [3.702, 6.409, 9.612], [7.64, 6.192, 13.087], [3.247, 7.843, 10.26], [7.672, 0.173, 7.304], [0.911, 7.795, 11.857], [0.144, 10.117, 7.511], [0.609, 8.67, 5.342], [5.844, 3.1, 6.641], [0.024, 8.908, 8.591], [0.727, 7.261, 6.143], [7.322, 1.73, 5.117], [10.389, 6.575, 11.586], [2.87, 3.715, 12.29], [2.666, 5.388, 10.319], [1.306, 0.767, 5.586], [0.179, 10.134, 5.88], [3.892, 10.273, 12.706], [0.671, 2.4, 7.558], [9.011, 6.746, 12.412], [3.73, 6.478, 6.409], [7.495, 7.1, 5.383], [4.883, 1.035, 9.594], [7.357, 3.101, 6.024], [2.204, 3.359, 15.105], [3.61, 3.512, 19.092], [8.297, 6.992, 24.273], [2.153, 3.477, 20.61], [3.169, 8.742, 20.837], [9.445, 1.743, 24.701], [6.213, 2.613, 15.005], [9.771, 3.494, 22.888], [3.397, -0.023, 19.056], [8.429, 8.775, 20.745], [4.195, 5.239, 24.699], [1.798, 3.49, 22.695], [1.758, 8.742, 24.654], [2.037, -0.012, 20.603], [9.897, 1.705, 19.496], [9.446, 8.741, 24.701], [7.403, 3.521, 20.589], [7.046, 3.495, 22.689], [4.566, 8.749, 19.346], [4.578, 1.629, 19.304], [2.083, 6.971, 20.617], [8.298, 3.493, 24.275], [4.201, 8.746, 24.698], [7.005, 8.744, 24.642], [5.637, 8.745, 23.168], [0.958, 3.124, 18.931], [10.889, 8.743, 23.179], [4.2, 1.743, 24.697], [8.709, 7.034, 18.942], [4.517, 3.493, 22.88], [4.121, 8.656, 17.176], [11.195, 0.036, 19.082], [3.185, 1.72, 20.836], [4.521, 6.993, 22.888], [10.464, 5.177, 17.316], [5.636, 1.745, 23.168], [8.3, -0.008, 24.274], [1.756, 1.744, 24.656], [10.888, 1.744, 23.18], [3.05, 3.491, 24.278], [7.276, -0.007, 20.521], [11.22, 7.077, 19.158], [9.77, 6.996, 22.883], [7.0, 5.244, 24.645], [3.05, 6.993, 24.279], [7.047, 6.991, 22.687], [1.799, 6.996, 22.694], [5.925, 5.222, 20.977], [4.52, -0.004, 22.881], [3.215, 5.23, 20.877], [5.962, 7.025, 19.003], [3.055, -0.008, 24.28], [5.916, 10.433, 19.038], [7.308, 7.031, 20.533], [8.444, 1.724, 20.885], [11.149, 1.766, 21.073], [5.922, 1.808, 20.91], [1.753, 5.247, 24.646], [11.128, 8.795, 21.031], [9.443, 5.246, 24.698], [5.634, 5.242, 23.17], [4.64, 5.286, 19.363], [7.004, 1.746, 24.642], [5.904, 8.721, 20.998], [11.172, 5.134, 20.912], [9.903, 5.378, 19.284], [8.708, 0.061, 18.936], [9.773, -0.007, 22.889], [1.799, -0.008, 22.699], [7.048, -0.008, 22.688], [9.93, 8.753, 19.349], [10.884, 5.246, 23.174], [2.087, 8.535, 17.127], [4.568, 1.766, 17.209], [6.325, 7.691, 16.707], [7.102, 1.173, 11.056], [7.078, 9.667, 14.978], [10.019, 0.044, 16.43], [10.511, 8.704, 17.103], [3.455, 6.955, 19.105], [9.159, 5.211, 15.891], [10.627, 2.004, 14.056], [5.567, 5.604, 16.306], [4.187, 3.142, 14.944], [6.198, 3.648, 18.908], [8.441, 5.297, 20.768], [4.366, 0.208, 15.933], [9.603, 1.926, 15.787], [7.473, 2.836, 13.464], [4.52, 5.285, 17.148], [4.074, 9.598, 14.148], [1.685, 3.273, 17.044], [4.759, 6.917, 13.295], [8.88, 3.464, 19.062], [6.698, 7.447, 13.527], [6.617, 3.191, 16.973]]}, "run_times": ["melt and quench of 2 cells with the learned potential PET-MAD, 64 runs (168 atoms): 2,185 to 7,542 s each on 4 vCPUs (AMD EPYC, Intel Xeon).", "r²SCAN relaxation, 117 runs (168 atoms): 182 to 1,627 s each on 16 vCPUs (AMD EPYC, Intel Xeon).", "HSE06 single point, 3 runs (168 atoms): 560 to 1,955 s each on 16 vCPUs (AMD EPYC, Intel Xeon)."]}